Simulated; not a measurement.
{"formula": "CrGaAl", "space_group": "P4_2/mmc", "property": "band gap", "method": {"name": "HSE06, without phonons or spin–orbit coupling", "program": "dft", "known_error": "In our tests HSE06 closed several narrow gaps, of up to 0.3 eV, and an optical one of 0.75 eV. A zero can also be false where the real crystal has a lower symmetry."}, "notes": ["The remaining notes are on the crystal's structure and ground state.", "r²SCAN puts the magnetic metals Cr, Fe and Co too low in energy beside many of their compounds, so one that has been made can seem unstable, most of all where that element is among its competing phases.", "r²SCAN can give a metal moments that are too large, or that the real one lacks, and can choose the wrong order.", "r²SCAN's large moments on Cr made several metals' volumes over 5% too large in our tests."], "values": {"band_gap_eV": 0.0}, "structure": {"cell": {"a": 4.391, "c": 5.343}, "sites": [["Cr", "2e", 0, 0, 0.25], ["Ga", "2c", 0, 0.5, 0], ["Al", "2d", 0, 0.5, 0.5]], "relaxed_in": "r²SCAN", "starting_structure": "a calculated one from the Alexandria database"}, "ground_state": {"method": "r²SCAN", "program": "dft", "energy_above_hull_meV_per_atom": 111, "band_gap_eV": 0.0, "magnetic_order": "antiferromagnetic"}, "run_times": {"this_property": ["HSE06 single point with band energies (6 atoms, 180 k-points, bands at 4 k-points, spin-polarised): 86 s on 16 vCPUs (Intel Xeon).", "HSE06 single point (6 atoms, 180 k-points, spin-polarised): 28 s on 16 vCPUs (Intel Xeon).", "Together these used 30 vCPU-minutes."]}}